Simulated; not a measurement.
{"formula": "B4C", "space_group": "R-3m", "property": "the elastic constants, and the bulk, shear and Young's moduli, in HSE06", "method": {"name": "small strains in HSE06, starting from the crystal as relaxed in HSE06", "program": "dft", "run_in": "HSE06", "as_run": ["The DFT code strained the relaxed crystal in HSE06. Its stresses are corrected for a coarse k-mesh by runs of r²SCAN."], "in_general": "The crystal is relaxed in HSE06, with D3 dispersion if its ground state is in HSE06+D3 or has layers, chains or molecules, and strained slightly along each independent direction, in its magnetic order. Each cell's atoms are relaxed on a coarse k-mesh, and r²SCAN's change of stress on a fine one corrects for that, except in magnetic, correlated or nearly gapless insulators. The moduli are Hill's means at 0 K. The DFT code relaxes the crystal and each strained cell's atoms, and gives the stresses. Our own scripts combine them and fit the constants.", "caveats": ["This is the ideal B₁₂(CCC) structure that was first published. Real boron carbide has mostly B₁₁C icosahedra and C–B–C chains, and a model of that is calculated apart."]}, "notes": ["The DFT code strained the relaxed crystal in HSE06. Its stresses are corrected for a coarse k-mesh by runs of r²SCAN."], "structure": {"cell": {"a": 5.616, "c": 12.045}, "sites": [["B", "18h", 0.1079, 0.8921, 0.3862], ["B", "18h", 0.1659, 0.8341, 0.1403], ["C", "3a", 0, 0, 0], ["C", "6c", 0, 0, 0.1098]], "relaxed_in": "HSE06", "starting_structure": "a calculated one from the Materials Project"}, "values": {"bulk_modulus_in_HSE06_in_GPa": 240, "shear_modulus_in_HSE06_in_GPa": 190, "Young's_modulus_in_HSE06_in_GPa": 451}, "notes_on_the_results": {"notes": ["Elastic constants in GPa (atoms relaxed under strains of about 1%, x along a and y in the plane of a and b): C₁₁ = 531, C₁₂ = 119, C₁₃ = 75.7, C₃₃ = 555, C₄₄ = 157, C₁₄ = 20.4.", "A polycrystal, by Hill's mean: bulk modulus 240 GPa, shear modulus 190 GPa, Young's modulus 451 GPa, Poisson's ratio 0.19.", "Held at the hybrid's lattice and not its own, and with its atoms relaxed, r²SCAN gives a bulk modulus of 241 GPa and a shear modulus of 189 GPa."]}, "run_times": {"this_calculation": ["r²SCAN relaxation in a fixed cell for the elastic constants (15 atoms, 175 k-points, 4 steps): 18 s on 4 vCPUs (Intel Xeon).", "r²SCAN relaxation in a fixed cell for the elastic constants, 4 runs (15 atoms, 175 k-points): from 8 s to 50 s (both of those: 5 steps) on 16 vCPUs (Intel Xeon), summing to 1.9 min.", "HSE06 relaxation in a fixed cell for the elastic constants, 4 runs (15 atoms, 50 k-points, 3 steps): 30 s to 1.8 min each on 16 vCPUs (Intel Xeon), summing to 4.1 min.", "r²SCAN single point for the elastic constants, 8 runs (15 atoms): from 8 s (50 k-points) to 23 s (175 k-points) on 4 vCPUs (Intel Xeon), summing to 1.7 min.", "Together these used 1.7 vCPU-hours."]}}